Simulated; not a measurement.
{"formula": "RbSmO2", "space_group": "R-3m", "property": "point defect", "of": {"defect": "interstitial O"}, "method": {"name": "HSE06 supercell at one k-point, with the atoms held where r²SCAN left them after a search in PBEsol, and corrected for its size", "program": "VASP 6.6.1, with our DFT code for the band gap and the permittivities, and pydefect 0.10.1 for the correction"}, "notes": ["Charges from +2 to −2 were calculated, in a supercell of 48 atoms whose images lie 9.9 Å apart. There, at one mean-value k-point, away from Γ, VASP relaxed 17 defect structures with PBEsol, and then, with r²SCAN, the best at each charge that the defect held. A relaxation stops, often at its first step in the second functional, once it is predicted to gain under 4 meV more in the first or 8 meV in the second, and that gain is counted. One that runs out of steps may have up to 50 meV left. The size correction (after Kumagai and Oba) uses a static permittivity of 10.3 to 19.0 by axis.", "Each charge's spin was chosen at a k-point that splits degenerate levels, and in PBEsol unless another came close there, so a higher one may be the true one. Only its likeliest places were calculated, so a lower one may have been missed. Only the nearest neighbours are listed, so longer bonds may be left out.", "The remaining notes are on the crystal's structure and ground state.", "Sm is calculated as trivalent, with its 4f electrons held in the core, so their moment and levels are left out. Its PAW file is pslibrary's, regenerated with an added f projector that was set by agreement with VASP.", "Sm's empty 4f level may really lie below the conduction band, and narrow the gap.", "The gap in r²SCAN is usually too narrow, unless a real 4f level lies inside it."], "caution": "Some of these results are doubtful; see the notes after them.", "values": {"host_band_gap_eV": 4.93, "stable_charges": [1, 0, -2], "further_charges_may_be_stable": true, "transition_levels": [{"charges": "+1/0", "above_valence_band_eV": 0.58, "below_conduction_band_eV": 4.35}, {"charges": "0/-2", "above_valence_band_eV": 3.2, "below_conduction_band_eV": 1.73}]}, "structure": {"cell": {"a": 3.582, "c": 19.619}, "sites": [["Rb", "3a", 0, 0, 0], ["Sm", "3b", 0, 0, 0.5], ["O", "6c", 0, 0, 0.2267]], "relaxed_in": "r²SCAN", "starting_structure": "a measured one from the Crystallography Open Database"}, "ground_state": {"method": "r²SCAN", "program": "our DFT code", "energy_above_hull_meV_per_atom": 0, "magnetic_order_without_4f_moments": "none"}, "notes_on_the_results": {"notes": ["VASP then ran HSE06 on five of the defect's structures and on the perfect cell, with the atoms held. Those are the states that were stable in r²SCAN or might become so, and the hybrid hasn't tested any other charge. The valence-band top is the perfect cell's highest level, moved by r²SCAN's step from its k-point to the true top, and the gap of 4.9 eV is HSE06's by our DFT code. The 4f electrons of Sm are held in the core, so any band edge, level or trapping that they would bring is left out.", "A charge of +2 isn't counted, since its last carriers may belong to the host, and stay near the defect only in so small a cell. But it may be a real state of the defect.", "As the Fermi level rises through the gap, the defect's charge seems to go from +2 to +1, then 0, then −2. (+2/+1) isn't settled, and came out 0.07 eV above the valence-band top and 4.86 eV below the conduction-band bottom. (+1/0) lies 0.58 eV above the valence-band top and 4.35 eV below the conduction-band bottom. (0/−2) lies 3.20 eV above the valence-band top and 1.73 eV below the conduction-band bottom. It takes more than one electron at once (negative U), and there the charge −1 lies 0.26 eV higher.", "Counting from the valence-band top, the study from r²SCAN's energies, in the same gap, has (+1/0) at 0.72 eV; (0/−2) at 3.18 eV.", "At a charge of −2, it has 1 Sm at 2.09 Å and 3 Rb at 2.43 Å. At a charge of 0, it has 1 O at 1.45 Å. At a charge of +1, with one unpaired electron and 76% of the atoms' spin on two O, it has 1 O at 1.41 Å. At a charge of +2, with two unpaired electrons and 64% of the atoms' spin on three O, it has 1 O at 1.39 Å.", "At a charge of +1, HSE06 leaves a force of 2.9 eV/Å, net of any in the perfect cell, on an atom, so that state might gain up to some tenths of an eV by relaxing.", "That near the valence-band top, and at so high a charge, (+2/+1) may not lie in the gap at all, given the error of the correction for the cell's size.", "HSE06 often makes so wide a gap too narrow, by a few tenths of an eV or, in the widest, by over 2 eV, so levels may lie further from one edge or both than is given, and one just inside the true gap may be missed.", "Another form of this crystal is 1 meV per atom lower, so this one may be unstable to a distortion that this supercell can't hold."], "on_the_method": {"known_error": "This sort of defect wasn't checked systematically, but donors' levels deeper than 0.1 eV were 0.3 eV from measured ones on average, and anion vacancies' 0.5 eV."}}, "run_times": {"this_property": ["Our DFT code, r²SCAN single point (4 atoms, 196 k-points): 5 s on 4 vCPUs (Intel Xeon).", "Our DFT code, HSE06 single point with band energies (4 atoms, 81 k-points, bands at 3 k-points): 22 s on 16 vCPUs (Intel Xeon).", "Our DFT code, r²SCAN single point with band energies (4 atoms, 256 k-points, bands at 4 k-points): 4 s on 4 vCPUs (Intel Xeon).", "Our DFT code, r²SCAN DFPT Γ-point phonons, permittivity and Born charges with their ground state (4 atoms, 196 k-points, 256-point k-mesh for the field's response in a reduced basis, 672-point k-mesh for the sum of the electric susceptibility): 3.6 min on 4 vCPUs (Intel Xeon).", "pydefect, finite-size charge corrections, 20 runs: 2 to 3 s each on 4 vCPUs (Intel Xeon), summing to 42 s.", "Its runs, timed or not, include those on the perfect crystal, and the semilocal search for the defect's structures."]}}